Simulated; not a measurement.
{"material": "Pmmn Cu₃Al(001) on P6₃/mmc V₂AlC(0001)", "family": "joints between two conductors", "design": {"substrate": "V2AlC", "film": "Cu3Al", "fit": 1}, "method": "One abrupt interface between two stoichiometric slabs in vacuum, at 0 K, with the film strained to the substrate. Indices are on the axes of each space group's standard setting. Each crystal was relaxed beforehand in r²SCAN+rVV10 in VASP. The learned potential PET-MAD ranked its faces and endings, and with D3 chose the arrangement, and but for magnetic metals and some other magnets set the film's thinning and inner displacements and each slab's far face, which DFT holds as they are. r²SCAN+rVV10 in our DFT code (PAW, 480 eV, dipole correction) relaxed up to 6 Å on each side of the interface, and the same atoms of each slab alone, for up to three pairs of endings. The values are those of the pair with the highest work of separation less the cost of its two cuts, which is the potential's less what the bare slabs gain in DFT.", "check_against_measurements": {"summary": "The works were compared with published values for 30 pairs. The 6 pairs of solid elements, whose values rest on estimated surface energies, were 0.27 J/m² off (root mean square), but the 24 of a metal on a carbide, nitride or boride, mostly measured as liquid drops and then raised by 28% (the median by which the solid metals' calculated surface energies exceed their liquids' measured surface tensions), were 1.3 J/m² too high on average, and their differences hardly beat predicting none (1.15 against 1.26 J/m²). The work functions of 41 faces, nearly all of elements, were 0.31 eV off, and 0.11 eV too low on average. Works between other compounds, and the distance, are unchecked. About a fifth of the library was added after this comparison: most of its magnets, ordered alloys and semimetals, every crystal of over 24 atoms, and those with Pr, Nd or a noble gas.", "properties": {"work of separation": {"bar": "missed, with an error in a change of 1.18 J/m², against a bar of 0.45 and 1.44 for predicting no change", "least_change_taken_as_resolved": "1.45 J/m²"}, "contact potential": {"bar": "missed, with an error in a change of 0.41 eV, against a bar of 0.30 and 0.82 for predicting no change", "least_change_taken_as_resolved": "0.45 eV"}}}, "warnings": ["Nothing tests how far the two crystals would react in time, or whether this interface could be grown. Other faces, endings or oxygen contents can give very different values."], "substrate": {"formula": "V2AlC", "space_group": "P6_3/mmc", "lattice_lengths_A": [2.88, 2.88, 13.097], "face": "(0001)", "cells_in_the_ending": 1, "outer_planes_before_relaxing": "V, C at 1.1 Å, V at 2.3 Å", "on_the_relaxed_bare_face": "each element's outermost atom lies at a depth of 0.0 Å for V, 1.0 Å for C and 4.4 Å for Al", "bare_work_function_eV": 4.9}, "film": {"formula": "Cu3Al", "space_group": "Pmmn", "lattice_lengths_A": [4.175, 5.096, 4.498], "face": "(001)", "cells_in_the_ending": 1, "outer_planes_before_relaxing": "Cu₂, CuAl at 0.8 Å, CuAl at 2.3 Å", "on_the_relaxed_bare_face": "each element's outermost atom lies at a depth of 0.0 Å for Cu and 0.5 Å for Al", "note": "The lattice lengths are the unstrained crystal's, and the bare levels the strained film's.", "bare_work_function_eV": 4.83}, "fit": "2 cells of Cu₃Al(001) on 6 of V₂AlC(0001), with [010] along [1-100], in 43.1 Å² and 96 atoms; the film is strained by +3.5% and −2.1% in the plane and +0.1% along its normal", "values": {"work_of_separation_J_per_m2": 4.27, "shortest_distance_across_A": 2.51, "contact_potential_eV": -0.07}, "standard_errors": {"work_of_separation_J_per_m2": 0.01, "contact_potential_eV": 0.13}, "definitions": {"work_of_separation_J_per_m2": "The energy to part the interface into two relaxed slabs, with the film still strained.", "shortest_distance_across_A": "The shortest distance between an atom of the substrate and one of the film.", "contact_potential_eV": "The film's work function less the substrate's, on the bare faces that join.", "standard_errors": "Rough allowances for tied endings, a field in a slab, charge in r²SCAN's bands or a semimetal's gap on the k-mesh. They aren't statistical, and leave out the method's own error."}, "search": ["the learned potential PET-MAD, with D3's dispersion, relaxed 32 placings of 4 pairs of endings, and has a work of separation of 4.87 J/m² for this one", "V₂AlC ends, before relaxing and in one cell of its face, in V, C at 1.1 Å, V at 2.3 Å", "Cu₃Al ends, before relaxing and in one cell of its face, in Cu₂, CuAl at 0.8 Å, CuAl at 2.3 Å"], "other_endings": ["in the same DFT with Cu₃Al ending in CuAl, Cu₂ at 0.8 Å, Cu₂ at 2.2 Å, which ranks 0.06 J/m² behind: contact potential −0.33 eV and work of separation 4.25 J/m², with a bare work function of 4.57 eV for Cu₃Al and Cu–V nearest across (its joined cell's furthest atom, of Cu, moved 0.33 Å)", "in the same DFT with V₂AlC ending in Al, V at 2.1 Å, which ranks 1.18 J/m² behind: contact potential +0.59 eV and work of separation 3.13 J/m², with a bare work function of 4.24 eV for V₂AlC and Cu–Al nearest across (its joined cell's furthest atom, of Cu, moved 0.20 Å)", "another pair of endings ties with the first, in this ranking or in the potential's alone, so its values could have come first"], "bonding": "shortest distance across 2.51 Å (Cu–V, the film's atom first); contacts within 1.17 times their covalent radii and 0.7 Å of both atoms' shortest: Cu–V 46.4 per nm² at 2.51–3.29 Å, Al–V 7.0 per nm² at 2.65–2.82 Å", "structure": {"cell_A": [[0.0, 4.988, 0.0], [-8.639, 0.0, 0.0], [0.0, 0.0, 38.4]], "symbols": "Al V C V Al V C V Al V C V Al V C V Al V C V Al V C V Al V C V Al V C V Al V C V Al V C V Al V C V Al V C V Cu Cu Cu Al Al Cu Cu Cu Cu Cu Cu Al Al Cu Cu Cu Cu Cu Cu Al Al Cu Cu Cu Cu Cu Cu Al Al Cu Cu Cu Cu Cu Cu Al Al Cu Cu Cu Cu Cu Cu Al Al Cu Cu Cu", "substrate_atoms": 48, "positions_from_the_learned_potential_A": [[-5.76, 1.67, 6.88], [-4.32, 0.83, 9.08], [-5.76, 0.0, 10.21], [-5.76, 1.67, 11.34], [-4.32, 0.83, 13.49], [-5.76, 1.68, 15.65], [-5.76, 4.97, 16.77], [-4.33, 0.83, 17.83], [-7.2, 4.16, 6.88], [-5.76, 3.33, 9.08], [-7.2, 2.5, 10.21], [-7.2, 4.16, 11.34], [-5.76, 3.33, 13.49], [-7.18, 4.14, 15.65], [-7.2, 2.5, 16.77], [-5.76, 3.31, 18.02], [-2.88, 1.67, 6.88], [-1.44, 0.83, 9.08], [-2.88, 0.0, 10.21], [-2.88, 1.67, 11.34], [-1.44, 0.83, 13.49], [-2.86, 1.65, 15.64], [-2.87, 0.01, 16.78], [-1.44, 0.82, 18.02], [-4.32, 4.16, 6.88], [-2.88, 3.33, 9.08], [-4.32, 2.5, 10.21], [-4.32, 4.16, 11.34], [-2.88, 3.33, 13.49], [-4.34, 4.14, 15.65], [-4.32, 2.5, 16.77], [-2.86, 3.32, 17.82], [-8.64, 1.67, 6.88], [-7.2, 0.83, 9.08], [-8.64, 0.0, 10.21], [-8.64, 1.67, 11.34], [-7.2, 0.83, 13.49], [-0.02, 1.65, 15.64], [-0.0, 0.01, 16.78], [-7.18, 0.83, 17.83], [-1.44, 4.16, 6.88], [-8.64, 3.33, 9.08], [-1.44, 2.5, 10.21], [-1.44, 4.16, 11.34], [0.0, 3.33, 13.49], [-1.44, 4.18, 15.65], [-1.44, 2.47, 16.77], [-0.02, 3.32, 17.82], [-5.75, 4.55, 31.52], [-5.75, 2.07, 31.52], [-3.59, 3.31, 30.92], [-3.59, 0.82, 31.02], [-5.75, 3.32, 29.38], [-5.75, 0.82, 29.36], [-3.59, 4.57, 28.67], [-3.59, 2.06, 28.67], [-5.75, 4.57, 27.2], [-5.75, 2.06, 27.2], [-3.59, 3.32, 26.45], [-3.59, 0.82, 26.43], [-5.75, 3.32, 25.01], [-5.75, 0.82, 24.99], [-3.59, 4.56, 24.24], [-3.59, 2.07, 24.25], [-5.75, 4.57, 22.79], [-5.75, 2.06, 22.79], [-3.55, 3.31, 22.07], [-3.62, 0.82, 22.06], [-5.76, 3.32, 20.68], [-5.76, 0.84, 20.17], [-3.64, 4.55, 19.91], [-3.6, 2.07, 19.91], [-1.43, 4.55, 31.52], [-1.44, 2.07, 31.52], [-7.91, 3.31, 30.92], [-7.91, 0.82, 31.02], [-1.43, 3.32, 29.38], [-1.43, 0.82, 29.36], [-7.91, 4.57, 28.67], [-7.91, 2.06, 28.67], [-1.43, 4.57, 27.2], [-1.43, 2.06, 27.2], [-7.91, 3.32, 26.45], [-7.91, 0.82, 26.43], [-1.43, 3.32, 25.01], [-1.43, 0.82, 24.99], [-7.91, 4.56, 24.24], [-7.92, 2.07, 24.25], [-1.43, 4.56, 22.77], [-1.43, 2.07, 22.77], [-7.95, 3.31, 22.08], [-7.88, 0.82, 22.06], [-1.44, 3.34, 20.27], [-1.44, 0.83, 20.61], [-7.88, 4.55, 19.91], [-7.92, 2.06, 19.91]], "relaxed_positions_A": [[-5.76, 1.67, 6.88], [-4.32, 0.83, 9.08], [-5.76, 0.0, 10.21], [-5.76, 1.67, 11.34], [-4.32, 0.83, 13.49], [-5.76, 1.68, 15.64], [-5.76, 4.97, 16.78], [-4.33, 0.83, 17.83], [-7.2, 4.16, 6.88], [-5.76, 3.33, 9.08], [-7.2, 2.5, 10.21], [-7.2, 4.16, 11.34], [-5.76, 3.33, 13.49], [-7.19, 4.15, 15.66], [-7.19, 2.5, 16.78], [-5.76, 3.31, 18.0], [-2.88, 1.67, 6.88], [-1.44, 0.83, 9.08], [-2.88, 0.0, 10.21], [-2.88, 1.67, 11.34], [-1.44, 0.83, 13.49], [-2.87, 1.66, 15.65], [-2.87, 0.01, 16.78], [-1.44, 0.82, 18.0], [-4.32, 4.16, 6.88], [-2.88, 3.33, 9.08], [-4.32, 2.5, 10.21], [-4.32, 4.16, 11.34], [-2.88, 3.33, 13.49], [-4.33, 4.15, 15.66], [-4.32, 2.5, 16.78], [-2.85, 3.32, 17.83], [-8.64, 1.67, 6.88], [-7.2, 0.83, 9.08], [-8.64, 0.0, 10.21], [-8.64, 1.67, 11.34], [-7.2, 0.83, 13.49], [-0.01, 1.66, 15.65], [-0.01, 0.01, 16.78], [-7.18, 0.83, 17.83], [-1.44, 4.16, 6.88], [-8.64, 3.33, 9.08], [-1.44, 2.5, 10.21], [-1.44, 4.16, 11.34], [0.0, 3.33, 13.49], [-1.44, 4.18, 15.64], [-1.44, 2.47, 16.76], [-0.02, 3.32, 17.83], [-5.76, 4.55, 31.54], [-5.76, 2.07, 31.54], [-3.59, 3.31, 30.94], [-3.6, 0.82, 31.04], [-5.75, 3.31, 29.39], [-5.75, 0.82, 29.38], [-3.59, 4.57, 28.68], [-3.59, 2.06, 28.68], [-5.75, 4.56, 27.21], [-5.75, 2.06, 27.21], [-3.59, 3.31, 26.46], [-3.59, 0.82, 26.45], [-5.75, 3.31, 25.02], [-5.75, 0.82, 25.01], [-3.59, 4.55, 24.24], [-3.59, 2.06, 24.24], [-5.75, 4.57, 22.79], [-5.75, 2.07, 22.79], [-3.55, 3.31, 22.07], [-3.64, 0.82, 22.04], [-5.76, 3.33, 20.64], [-5.76, 0.85, 20.19], [-3.63, 4.56, 19.89], [-3.59, 2.07, 19.89], [-1.44, 4.55, 31.54], [-1.44, 2.07, 31.54], [-7.91, 3.31, 30.94], [-7.92, 0.82, 31.04], [-1.43, 3.31, 29.39], [-1.44, 0.82, 29.38], [-7.91, 4.57, 28.68], [-7.91, 2.06, 28.68], [-1.43, 4.56, 27.21], [-1.43, 2.06, 27.21], [-7.91, 3.31, 26.46], [-7.91, 0.82, 26.45], [-1.43, 3.31, 25.02], [-1.43, 0.82, 25.01], [-7.92, 4.55, 24.24], [-7.92, 2.06, 24.24], [-1.43, 4.57, 22.77], [-1.43, 2.07, 22.77], [-7.96, 3.31, 22.07], [-7.87, 0.82, 22.04], [-1.44, 3.34, 20.27], [-1.44, 0.83, 20.59], [-7.89, 4.56, 19.89], [-7.93, 2.07, 19.89]], "largest_force_eV_per_A": 0.024}, "run_times": ["structure search with the learned potential PET-MAD and D3 (96 atoms): 140 s on 16 vCPUs (AMD EPYC).", "r²SCAN+rVV10 relaxation of a slab in our DFT code, 7 runs (48 to 96 atoms): 16 to 343 s each on 16 vCPUs (AMD EPYC, Intel Xeon).", "r²SCAN+rVV10 single point of a slab in our DFT code, 7 runs (48 to 96 atoms): 20 to 255 s each on 16 vCPUs (AMD EPYC, Intel Xeon)."]}